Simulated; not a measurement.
{"formula": "Sr6IrCu", "space_group": "C2/m", "property": "plasma frequency and Fermi velocity", "method": {"name": "r²SCAN+rVV10", "program": "The DFT code and BoltzTraP2 26.3.1", "known_error": "In our tests on 28 metals, its plasma frequencies missed the measured ones by 13% in the median and were mostly too high, most of all in the magnets Fe and FeSn, at 1.7 and 2.6 times the measured."}, "notes": ["BoltzTraP2 interpolated the bands from 1241 irreducible k-points. The sums over the Fermi surface are at 300 K, without spin–orbit coupling. The plasma frequency is Drude's, unscreened. All electrons are taken to have one mean free path λ, which isn't calculated. Correlations that make electrons heavier are left out."], "structure": {"cell": {"a": 7.43, "b": 12.898, "c": 7.416, "beta": 107.5}, "sites": [["Sr", "4i", 0.2476, 0, 0.7609], ["Sr", "8j", 0.2346, 0.1582, 0.2432], ["Ir", "2a", 0, 0, 0], ["Cu", "2d", 0, 0.5, 0.5]], "relaxed_in": "r²SCAN+rVV10", "starting_structure": "a calculated one from the Alexandria database"}, "values": {"plasma_frequency_eV": 2.51, "rms_fermi_velocity_1e5_m_per_s": 3.95, "resistivity_times_mean_free_path_1e-16_ohm_m2": 32.2, "lowest_plasma_frequency_eV": 2.34, "highest_plasma_frequency_eV": 2.7, "resistivity_times_mean_free_path_along_best_axis_1e-16_ohm_m2": 26.5, "resistivity_times_mean_free_path_along_worst_axis_1e-16_ohm_m2": 37.7}, "ground_state": {"method": "r²SCAN+rVV10", "program": "dft", "energy_above_hull_meV_per_atom": 60, "magnetic_order": "none"}, "notes_on_the_results": {"notes": ["The plasma frequency is 2.70 eV along b, 2.49 at 7° from the normal to the ab plane and 2.34 at 7° from a, with a root mean square of 2.51. On their own k-mesh, these sums have 0.65 states per eV and atom at the Fermi level.", "The resistivity times λ is 26.5 × 10⁻¹⁶ Ω m² along b, 34.5 at 11° from the normal to the ab plane and 37.7 at 11° from a, with a harmonic mean of 32.2."]}, "run_times": {"this_property": ["r²SCAN+rVV10 single point with band energies, 7 runs (8 atoms, 135 k-points): from 10 s (bands at 75 k-points) to 30 s (bands at 1,241 k-points) on 16 vCPUs (AMD EPYC), summing to 2.1 min.", "BoltzTraP2, band interpolation and Boltzmann transport, 4 runs (8 atoms, 5 bands): from 3 s (75 irreducible k-points) to 8 s (1,241 irreducible k-points) on 4 vCPUs (AMD EPYC), summing to 18 s.", "Together these used 35 vCPU-minutes."]}}